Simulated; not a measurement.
{"series": "Films of LiRh3 (space group Imm2) with diffuse faces", "what_changes": "the face and the current's direction", "about": "These values are gathered from the members' own records, and the series may have further members that aren't given here. A pair of members is compared in the methods that have both. The methods disagree on it if two put it in opposite orders, each by more than any stated margin, and it's otherwise too close to tell if one is within that margin. Signs are counted likewise. A percentage is null where the mean size is within the margin. Agreement between methods doesn't show that they're right.", "quantities": [{"quantity": "the resistivity at 10 nm and 295 K, in µΩ cm", "methods_and_checks": ["Plane-wave PAW DFT, on perfect crystals, each at its functional's own 0 K lattice. Each film or square line is a flawless single crystal at 295 K, with the bulk's bands, and with walls that are assumed to scatter every electron diffusely. Grain boundaries, liners, surface states and confinement are left out, so the narrowest widths only show that model's limit. It's solved in the relaxation-time approximation, in which each state takes the transport time of the nearest patch of the Fermi surface in the bulk's full Boltzmann solution for scattering by phonons. A mean is over 192 evenly spread orientations, as for long grains in series. This model passed its lab check on elemental metals' films. With diffuse faces the main method differed from 16 measured rises in resistivity of thin single-crystal films, of 6 elemental metals and nearly all from one laboratory, by 39% on average (12 too low), where our limit for passing is 50%, and gave about half of the one magnet's. It differed from 12 less certain values by a factor of 1.5 on average. An earlier study of this model missed a stricter limit on more films. Lines are unchecked. No compound has a firm check. The indices count a conventional cell whose a, b and c are 2.65, 8.58 and 4.65 Å."], "members": [{"member": "(001), with the current along [100]", "r²SCAN": 8.79, "PBEsol": 8.93, "RPBE": 10.2, "r²SCAN with spin–orbit coupling": 8.87}, {"member": "(001), with the current at right angles to [100]", "r²SCAN": 22.6, "PBEsol": 22.1, "RPBE": 25.4, "r²SCAN with spin–orbit coupling": 24.0}, {"member": "(100), with the current along [001]", "r²SCAN": 16.0, "PBEsol": 16.4, "RPBE": 18.2, "r²SCAN with spin–orbit coupling": 16.9}, {"member": "(100), with the current at right angles to [001]", "r²SCAN": 23.0, "PBEsol": 22.5, "RPBE": 25.7, "r²SCAN with spin–orbit coupling": 24.4}, {"member": "(010), with the current along [100]", "r²SCAN": 8.52, "PBEsol": 8.68, "RPBE": 9.88, "r²SCAN with spin–orbit coupling": 8.57}, {"member": "(010), with the current at right angles to [100]", "r²SCAN": 14.1, "PBEsol": 14.4, "RPBE": 16.2, "r²SCAN with spin–orbit coupling": 14.8}, {"member": "(110), with the current along [001]", "r²SCAN": 15.9, "PBEsol": 16.3, "RPBE": 18.1, "r²SCAN with spin–orbit coupling": 16.8}, {"member": "(110), with the current at right angles to [001]", "r²SCAN": 22.7, "PBEsol": 22.2, "RPBE": 25.3, "r²SCAN with spin–orbit coupling": 24.1}, {"member": "(101), with the current along [11-1]", "r²SCAN": 20.6, "PBEsol": 20.3, "RPBE": 23.1, "r²SCAN with spin–orbit coupling": 21.8}, {"member": "(101), with the current at right angles to [11-1]", "r²SCAN": 16.9, "PBEsol": 16.9, "RPBE": 19.1, "r²SCAN with spin–orbit coupling": 17.7}, {"member": "(011), with the current along [100]", "r²SCAN": 8.76, "PBEsol": 8.9, "RPBE": 10.1, "r²SCAN with spin–orbit coupling": 8.83}, {"member": "(011), with the current at right angles to [100]", "r²SCAN": 22.2, "PBEsol": 21.9, "RPBE": 24.9, "r²SCAN with spin–orbit coupling": 23.5}, {"member": "(111), with the current along [10-1]", "r²SCAN": 14.4, "PBEsol": 14.7, "RPBE": 16.4, "r²SCAN with spin–orbit coupling": 15.0}, {"member": "(111), with the current at right angles to [10-1]", "r²SCAN": 22.8, "PBEsol": 22.3, "RPBE": 25.5, "r²SCAN with spin–orbit coupling": 24.2}], "agreement": {"margin": 0.2, "all methods": {"on_each_member's_sign": {"agree": 14, "disagree": 0}, "on_each_pair's_order": {"agree": 83, "disagree": 0, "too_close_to_tell": 8}}, "PBEsol against r²SCAN": {"on_each_member's_sign": {"agree": 14, "disagree": 0}, "on_each_pair's_order": {"agree": 84, "disagree": 0, "too_close_to_tell": 7}, "mean_difference": -0.0543, "mean_absolute_difference_as_percent_of_the_mean_size": 1.9, "mean_absolute_difference_in_changes_between_members_as_percent_of_their_mean_size": 6.6}, "RPBE against r²SCAN": {"on_each_member's_sign": {"agree": 14, "disagree": 0}, "on_each_pair's_order": {"agree": 84, "disagree": 0, "too_close_to_tell": 7}, "mean_difference": 2.2, "mean_absolute_difference_as_percent_of_the_mean_size": 13.0, "mean_absolute_difference_in_changes_between_members_as_percent_of_their_mean_size": 9.2}, "r²SCAN with spin–orbit coupling against r²SCAN": {"on_each_member's_sign": {"agree": 14, "disagree": 0}, "on_each_pair's_order": {"agree": 84, "disagree": 0, "too_close_to_tell": 7}, "mean_difference": 0.871, "mean_absolute_difference_as_percent_of_the_mean_size": 5.1, "mean_absolute_difference_in_changes_between_members_as_percent_of_their_mean_size": 9.3}}}]}